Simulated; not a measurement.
{"formula": "CuAuIn2Se4", "space_group": "I-42m", "property": "Bader charges", "method": {"name": "r²SCAN+rVV10, with Bader's analysis of the density", "program": "our DFT code", "known_error": "In our tests on over 100 crystals, our DFT code's and VASP's mean charges of an element differed by 0.01 e in the median, and by about 0.3 e at most, in perchlorates, where our DFT code's match a calculation with all the electrons."}, "notes": ["A Bader charge is not an oxidation state: in a salt it's usually smaller, and in an alloy it also counts how the atoms share the space.", "Our own script averages the atoms' charges, and gives any maximum of the density on a bond between two like atoms of a non-metal or metalloid to those atoms.", "Electrons between the atoms, as in an electride, count as an atom's unless the density has a maximum there.", "The values leave out spin–orbit coupling.", "The remaining notes are on the crystal's structure and ground state.", "r²SCAN+rVV10 puts Cu's and Ag's filled d levels too high, so such a compound's gap is typically 0.6 to 1.1 eV too narrow, and can close."], "values": {"mean_charges_e": {"Cu": 0.42, "Au": 0.0, "In": 1.11, "Se": -0.66}, "mean_basin_volumes_Å3": {"Cu": 15.2, "Au": 27.2, "In": 21.3, "Se": 29.9}}, "structure": {"cell": {"a": 5.918, "c": 11.695}, "sites": [["Cu", "2a", 0, 0, 0], ["Au", "2b", 0, 0, 0.5], ["In", "4d", 0, 0.5, 0.25], ["Se", "8i", 0.2353, 0.2353, 0.1159]], "relaxed_in": "r²SCAN+rVV10", "starting_structure": "a calculated one from the Alexandria database"}, "ground_state": {"method": "r²SCAN+rVV10", "program": "our DFT code", "energy_above_hull_meV_per_atom": 55, "magnetic_order": "none"}, "run_times": {"this_property": ["Our DFT code, r²SCAN+rVV10 single point with Bader charges (8 atoms, 432 k-points): 44 s on 4 vCPUs (AMD EPYC)."]}}